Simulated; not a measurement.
{"formula": "TiPdSb", "space_group": "F-43m", "property": "optical response and colour of a metal", "method": {"name": "r²SCAN", "program": "dft", "known_error": "In our tests on 21 metals, its reflectance near 633 nm missed the measured one by 4 percentage points in the median, but by 19 to 28 in copper, TiN and AuAl₂, and in an earlier test by 38 in VN."}, "notes": ["The spectrum is that of independent particles, without local fields or spin–orbit coupling. The free electrons' damping isn't calculated, but taken as 0.1 eV. The transitions between bands are smeared by 0.1 eV, and their lifetimes, which would smooth peaks and dips, are left out.", "A reflectance is a flat surface's at normal incidence, and the colour is that of its mirror reflection in daylight. They and ε are means over polarisations. The film is free-standing and has that mean ε, and the sunlight is AM1.5G. The sphere is far smaller than the wavelength, and a value for a range is a mean over photon energy.", "These are the figures of the magnetic order that is given, and can change much with that order. The plasma energy and colour can be far off if the moments are false. Its magnetic order, with its orbitals, has less symmetry than the structure, and so adds to any difference between polarisations. Domains, or warmth, would average that part out.", "The lowest plasmon is taken as the first energy at which ε₁ rises through zero with an ε₂ under 2, or under 5 if that zero is sharp. The strongest peak of energy loss can lie far higher. Over 8 eV ε₁ often grazes zero, so the plasmon can be many eV wide, and another zero could have counted. Its energy hasn't been tested against measurement.", "The remaining notes are on the crystal's structure and ground state.", "r²SCAN can give a metal moments that are too large, or that the real one lacks, and can choose the wrong order."], "caution": "The crystal's structure or ground state is in some doubt; see the notes after the results.", "structure": {"cell": {"a": 6.226}, "sites": [["Ti", "4a", 0, 0, 0], ["Pd", "4c", 0.25, 0.25, 0.25], ["Sb", "4b", 0.5, 0.5, 0.5]], "relaxed_in": "r²SCAN", "starting_structure": "a calculated one from the Alexandria database"}, "values": {"unscreened_plasma_energy_of_free_electrons_eV": 1.34, "polarisation_of_plasmon_and_onset": "in the direction in which the crystal conducts best", "lowest_plasmon_eV": 14.52, "interband_onset_eV": null, "reflectance_percent": {"450 nm": 48, "550 nm": 46, "633 nm": 44, "650 nm": 44}, "permittivity_at_633_nm": {"ε1": 17, "ε2": 14}, "interband_ε2": {"0.5 eV": 20, "0.75 eV": 11, "1 eV": 8.5, "1.25 eV": 8.5, "1.5 eV": 8.2, "2 eV": 14, "3 eV": 21, "5 eV": 9.4}, "colour_CIELAB": {"L*": 73, "a*": 0, "b*": -3, "C*": 3}, "sunlight_absorbed_by_an_opaque_piece_percent": 57, "daylight_through_a_10_nm_film_percent": 24, "width_of_hyperbolic_range_eV": null, "absorption_of_a_small_sphere_in_water_um2_per_um3": {"400 to 700 nm": 8.5, "700 to 1350 nm": 3.2}, "mean_interband_ε2_from_800_to_2500_nm": 9.8}, "ground_state": {"method": "r²SCAN", "program": "dft", "energy_above_hull_meV_per_atom": 82, "magnetic_order": "antiferromagnetic", "kind_of_order_is_decided_in_this_method": false}, "notes_on_the_results": {"notes": ["The free electrons' plasma energy is 1.34 eV (1.4 at 39° from c, 1.4 at 37° from b and 1.1 at 55° from b). The plasmon is given for light polarised in the direction in which the crystal conducts best. That polarisation's ε₁ first rises through zero at 0.84 eV, but with an ε₂ of 9.0 that is too damped to count as a plasmon. The lowest zero that is sharp, or has little loss, is the plasmon at 14.52 eV.", "Up to 8 eV, the mean ε₂ of the transitions between bands has local peaks of 22 at 2.9 eV and 11 at 5.6 eV. For light polarised in the direction in which the crystal conducts best, the ε₂ of the transitions between bands is already over 1 at 0.3 eV, the lowest energy that is looked at, so no onset is given. A clear window, in which it stays under 1 just above the plasmon, is looked for only where the plasmon lies under 5 eV.", "Between 0.5 and 5 eV, a small sphere of it in water absorbs with its most prominent peak at 4.68 eV, where its cross-section for each volume is 56 μm² per μm³ and ε is 0.08 + 7.1i for the polarisation that absorbs most. The sphere's plasmon needs ε₁ near −3.5 and a small ε₂.", "From 0.43 eV to 0.55 eV the crystal is hyperbolic: ε₁ is negative for one polarisation and positive for another, and in both larger in size than ε₂. The loss matters least at 0.48 eV, where ε is −31 + 28i at 45° from c and 21 + 14i at 55° from b. Its lower end is set by the negative ε₁, and just beyond it ε is −45 + 47i at 38° from a. Its upper end is set by the negative ε₁, and just beyond it ε is −17 + 18i at 45° from a.", "The order of its spins splits polarisations that the structure makes alike, so its contrast between polarisations and any hyperbolic range may owe something to that order, and aren't given as values.", "The remaining notes are on the crystal's structure and ground state.", "Another structure of this formula, one built by analogy with a form of ZrPdSb, in space group Pnma, lies 8 meV per atom below the crystal.", "The magnetic order is undecided, since the lowest states are too close to rank with confidence.", "In its magnetic order, a distortion strains the crystal by up to 1.0% and shifts atoms by up to 0.01 Å, which is averaged out in the structure that is given."]}, "run_times": {"this_property": ["r²SCAN single point with independent-particle optics (6 atoms, 2,048 k-points, 102 bands, k·p interpolation between the k-points, spin-polarised): 2.4 min on 16 vCPUs (Intel Xeon)."]}}